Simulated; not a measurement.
{"formula": "Cu4CrTe4", "space_group": "I-42m", "property": "magnetocrystalline anisotropy and orbital moments", "method": {"name": "r²SCAN with spin–orbit coupling, in the projected form, by second variation, summed by tetrahedra", "program": "dft", "known_error": "On 20 ferromagnetic metals in our tests, given their measured structures and orders, it had the measured easy direction for 16 and the anisotropy constant within a factor of two for 10, but another order can reverse its sign. r²SCAN has no unique form for spins that can tilt. On 60 random magnets with small cells, in the DFT code but with smearing, older PAW data and coarser k-meshes, the spin–orbit part in its multicollinear form, which we trust less, differed from the projected form's by a median of 21%, and had the other sign for 6. In the projected form, second variation came within 10% of self-consistent runs for 56 of the 58 of those that had both."}, "notes": ["The anisotropy is for 0 K, and includes the dipolar energy. We haven't tested the orbital moments against measurements.", "An element's sites are numbered as they come in the structure.", "The remaining notes are on the crystal's structure and ground state.", "r²SCAN can give a metal moments that are too large, or that the real one lacks, and can choose the wrong order."], "values": {"anisotropy_constant_MJ_per_m3": -0.78, "anisotropy_energy_meV_per_magnetic_atom": -1.0, "easy_plane_at_right_angles_to": "c", "direction_is_clear_of_the_k_point_error": true, "spin_magnetisation_T": 0.14, "orbital_moments_μB": {"spins along c": {"Cu1": 0.005, "Cu2": 0.008, "Cr": -0.002, "Te": 0.012}, "spins along a": {"Cu1": 0.007, "Cu2": 0.007, "Cr": -0.004, "Te": 0.013}}}, "structure": {"cell": {"a": 5.91, "c": 12.052}, "sites": [["Cu", "4c", 0, 0.5, 0], ["Cu", "4e", 0, 0, 0.2324], ["Cr", "2a", 0, 0, 0], ["Te", "8i", 0.2372, 0.2372, 0.3738]], "relaxed_in": "r²SCAN", "starting_structure": "a calculated one from the Alexandria database"}, "ground_state": {"method": "r²SCAN", "program": "dft", "energy_above_hull_meV_per_atom": 85, "magnetic_order": "ferromagnetic"}, "notes_on_the_results": {"notes": ["Spin–orbit coupling is added to the collinear state by second variation. In r²SCAN the spin moments within atomic spheres are Cu1 −0.10, Cu2 −0.10, Cr 3.34, Te −0.10 μB.", "The spins lie in the plane at right angles to c. Along c they cost 1.02 meV per magnetic atom more, so K = −0.78 MJ/m³, to within about 0.08 from the k-points and how they are summed.", "In meV per magnetic atom, the energy along a less that along c is made of −0.94 from spin–orbit coupling in second variation with smearing, −0.08 from removing the smearing and +0.00 from the dipolar fields between the atoms (without a sample's shape). Half the change in each element's spin–orbit energy is Cu +0.01, Cr −0.08, Te −0.77. That splits what two elements cause together equally between them, and would add up to the first part if second order were exact.", "Orbital moments are means over a site's atoms, projected on orthogonalised (Löwdin) atomic orbitals, in second variation, and positive where parallel to the atom's spin.", "The anisotropy field 2|K|/M would be 14.0 T, but no field, magnetic hardness or energy product is given as a value where μ₀M is under 0.2 T.", "The dipolar part is summed over the spin density of the run without spin–orbit coupling. It leaves out each atom's field on itself, taking an atom to be all the points that lie nearest to it. With touching spheres as the atoms, it would be −0.01 meV per magnetic atom, in place of +0.00.", "In its projected form, r²SCAN sees the spin density only along the direction that is being tested, so a tilt of the spins away from that direction has no exchange field.", "The finest k-mesh has 6,561 points. The directions' energies are summed on it by tetrahedra, which have no smearing but converge more slowly with the k-mesh. The density, the spin and orbital moments and the elements' shares have a Gaussian smearing of 0.1 eV. The PAW data and the cutoff, of 528 eV, are the defaults of the DFT code."]}, "run_times": {"this_property": ["r²SCAN single point (9 atoms, 243 k-points, spin-polarised): 36 s on 4 vCPUs (Intel Xeon).", "NumPy and SciPy, dipolar sum over the spin density: 6 s on 4 vCPUs (Intel Xeon).", "r²SCAN single point with force-theorem magnetic anisotropy, continued from the converged state, 2 runs (9 atoms, 243 k-points, spin-polarised): 5.0 min (1,944-point k-mesh for the non-self-consistent bands) and 11 min (6,561-point k-mesh for the non-self-consistent bands) on 4 vCPUs (Intel Xeon).", "Together these used 67 vCPU-minutes."]}}